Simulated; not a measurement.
{"formula": "C14H16N10O8S2", "space_group": "P-1", "property": "electric field gradients and quadrupole couplings", "method": {"name": "r²SCAN+rVV10", "program": "dft", "known_error": "In our tests on 74 crystals, 83 quadrupole couplings of various elements lay typically 10% from the measured ones, and within 25% four times in five, though small ones can be far off."}, "notes": ["The gradients are for atoms at rest. Vzz is the tensor's principal value of largest size. A coupling is the size of eQVzz/h, for the isotope's tabulated quadrupole moment Q (Stone, IAEA, INDC(NDS)-0833, 2021). A site's number counts its element's sites in the structure's order.", "Our tests had no ²H, and no ¹⁴N in a molecule. Where water or a CH₃, NH₃ or NH₄ group turns, a measured coupling is an average, and can be far smaller.", "The remaining notes are on the crystal's structure and ground state.", "In a crystal of molecules, the gap in r²SCAN+rVV10 was typically 35 to 45% narrower than by G₀W₀ in our tests."], "caution": "Some of these results are doubtful; see the notes after them.", "values": {"sites": {"C1": {"Vzz_1e21_V_per_m2": 0.74, "asymmetry": 0.32}, "C2": {"Vzz_1e21_V_per_m2": 2.49, "asymmetry": 0.17}, "C3": {"Vzz_1e21_V_per_m2": -3.06, "asymmetry": 0.6}, "C4": {"Vzz_1e21_V_per_m2": 2.42, "asymmetry": 0.13}, "C5": {"Vzz_1e21_V_per_m2": -2.69, "asymmetry": 0.67}, "C6": {"Vzz_1e21_V_per_m2": 2.55, "asymmetry": 0.95}, "C7": {"Vzz_1e21_V_per_m2": 2.35, "asymmetry": 0.09}, "H1": {"Vzz_1e21_V_per_m2": 2.76, "asymmetry": 0.03, "isotope": "2H", "quadrupole_coupling_size_MHz": 0.191, "highest_NQR_line_MHz": 0.145}, "H2": {"Vzz_1e21_V_per_m2": 2.72, "asymmetry": 0.05, "isotope": "2H", "quadrupole_coupling_size_MHz": 0.188, "highest_NQR_line_MHz": 0.144}, "H3": {"Vzz_1e21_V_per_m2": 2.8, "asymmetry": 0.03, "isotope": "2H", "quadrupole_coupling_size_MHz": 0.194, "highest_NQR_line_MHz": 0.147}, "H4": {"Vzz_1e21_V_per_m2": 2.61, "asymmetry": 0.06, "isotope": "2H", "quadrupole_coupling_size_MHz": 0.18, "highest_NQR_line_MHz": 0.138}, "H5": {"Vzz_1e21_V_per_m2": 2.73, "asymmetry": 0.03, "isotope": "2H", "quadrupole_coupling_size_MHz": 0.189, "highest_NQR_line_MHz": 0.143}, "H6": {"Vzz_1e21_V_per_m2": 2.0, "asymmetry": 0.21, "isotope": "2H", "quadrupole_coupling_size_MHz": 0.138, "highest_NQR_line_MHz": 0.111}, "H7": {"Vzz_1e21_V_per_m2": 2.76, "asymmetry": 0.05, "isotope": "2H", "quadrupole_coupling_size_MHz": 0.191, "highest_NQR_line_MHz": 0.145}, "H8": {"Vzz_1e21_V_per_m2": 2.79, "asymmetry": 0.03, "isotope": "2H", "quadrupole_coupling_size_MHz": 0.193, "highest_NQR_line_MHz": 0.146}, "O1": {"Vzz_1e21_V_per_m2": -21.9, "asymmetry": 0.75, "isotope": "17O", "quadrupole_coupling_size_MHz": 13.6, "highest_NQR_line_MHz": 3.74}, "O2": {"Vzz_1e21_V_per_m2": 13.5, "asymmetry": 0.13, "isotope": "17O", "quadrupole_coupling_size_MHz": 8.36, "highest_NQR_line_MHz": 2.5}, "O3": {"Vzz_1e21_V_per_m2": -22.3, "asymmetry": 0.7, "isotope": "17O", "quadrupole_coupling_size_MHz": 13.8, "highest_NQR_line_MHz": 3.84}, "O4": {"Vzz_1e21_V_per_m2": 16.8, "asymmetry": 0.13, "isotope": "17O", "quadrupole_coupling_size_MHz": 10.4, "highest_NQR_line_MHz": 3.11}, "N1": {"Vzz_1e21_V_per_m2": -1.86, "asymmetry": 0.24, "Vzz_axis": "at 61° to its shortest bond (to O)", "isotope": "14N", "quadrupole_coupling_size_MHz": 0.917, "highest_NQR_line_MHz": 0.742}, "N2": {"Vzz_1e21_V_per_m2": -8.94, "asymmetry": 0.62, "Vzz_axis": "at 39° to its shortest bond (to C)", "isotope": "14N", "quadrupole_coupling_size_MHz": 4.42, "highest_NQR_line_MHz": 4.0}, "N3": {"Vzz_1e21_V_per_m2": -9.39, "asymmetry": 0.48, "Vzz_axis": "at 40° to its shortest bond (to C)", "isotope": "14N", "quadrupole_coupling_size_MHz": 4.64, "highest_NQR_line_MHz": 4.04}, "N4": {"Vzz_1e21_V_per_m2": 5.22, "asymmetry": 0.29, "Vzz_axis": "at 78° to the line to its nearest atom, an H", "isotope": "14N", "quadrupole_coupling_size_MHz": 2.58, "highest_NQR_line_MHz": 2.12}, "N5": {"Vzz_1e21_V_per_m2": -9.55, "asymmetry": 0.34, "Vzz_axis": "at 40° to its shortest bond (to C)", "isotope": "14N", "quadrupole_coupling_size_MHz": 4.72, "highest_NQR_line_MHz": 3.94}, "S": {"Vzz_1e21_V_per_m2": -20.3, "asymmetry": 0.42, "isotope": "33S", "quadrupole_coupling_size_MHz": 34.0, "highest_NQR_line_MHz": 17.5}}}, "structure": {"cell": {"a": 6.478, "b": 8.41, "c": 10.313, "alpha": 68.14, "beta": 87.49, "gamma": 83.88}, "sites": [["C", "2i", 0.0045, 0.0261, 0.2189], ["C", "2i", 0.0242, 0.9064, 0.3587], ["C", "2i", 0.1512, 0.9364, 0.8866], ["C", "2i", 0.208, 0.4925, 0.8775], ["C", "2i", 0.214, 0.927, 0.405], ["C", "2i", 0.4124, 0.9618, 0.9889], ["C", "2i", 0.4531, 0.4963, 0.6577], ["H", "2i", 0.0846, 0.5342, 0.8], ["H", "2i", 0.1718, 0.5429, 0.9599], ["H", "2i", 0.2353, 0.3527, 0.9231], ["H", "2i", 0.2873, 0.8664, 0.5064], ["H", "2i", 0.3068, 0.5388, 0.601], ["H", "2i", 0.4291, 0.1109, 0.2947], ["H", "2i", 0.4172, 0.4491, 0.4087], ["H", "2i", 0.4802, 0.3566, 0.7032], ["O", "2i", 0.0536, 0.3151, 0.4437], ["O", "2i", 0.3005, 0.0432, 0.8711], ["O", "2i", 0.3036, 0.1731, 0.5869], ["O", "2i", 0.3839, 0.7713, 0.7227], ["N", "2i", 0.1197, 0.2013, 0.553], ["N", "2i", 0.1722, 0.1124, 0.1842], ["N", "2i", 0.168, 0.804, 0.0042], ["N", "2i", 0.2932, 0.0509, 0.298], ["N", "2i", 0.3402, 0.82, 0.0701], ["S", "2i", 0.4419, 0.5775, 0.7954]], "relaxed_in": "r²SCAN+rVV10", "starting_structure": "a measured one from the Crystallography Open Database"}, "ground_state": {"method": "r²SCAN+rVV10", "program": "dft", "energy_above_hull_meV_per_atom": 431, "magnetic_order": "none"}, "notes_on_the_results": {"notes": ["By Löwdin's projections, N2's p orbital along the axis of Vzz holds 1.54 electrons, and the two across it 1.10 each on average; N3's p orbital along the axis of Vzz holds 1.54 electrons, and the two across it 1.09 each on average; N5's p orbital along the axis of Vzz holds 1.55 electrons, and the two across it 1.09 each on average. These counts move charge from anions to cations, so they compare only between sites with like neighbours, and to about 0.03 electron. In our tests such counts followed large changes of a gradient, but not always those of about 10%.", "Where the asymmetry is near 1, Vzz's sign and axis say little."]}, "run_times": {"this_property": ["r²SCAN+rVV10 single point with electric field gradients (50 atoms, 90 k-points): 24 s on 16 vCPUs (AMD EPYC).", "r²SCAN+rVV10 single point (50 atoms, 90 k-points): 51 s on 16 vCPUs (AMD EPYC).", "Together these used 20 vCPU-minutes."]}}